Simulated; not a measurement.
{"reaction": "SiHMe(OEt)2 → SiMe(OEt) + EtOH", "what": "Reductive elimination of H–OEt from diethoxy(methyl)silane (DEMS), in the gas", "ligands": {"Me": "methyl", "OEt": "ethoxo"}, "about": "Each species is calculated as one uncharged molecule in vacuum, in its lowest form found, whatever its form in a real solid, liquid or vapour. Molecules are chosen to fill series, and some have never been made.", "method": {"program": "The DFT code, in Gaussian basis sets, with all electrons and scalar relativity (X2C).", "structures": "Shapes, conformers and spins were searched with the learned potential OrbMol-v2. The lowest few of each spin were then relaxed in PBE0-D3(BJ), which also gave the harmonic vibrations. That used x2c-TZVPPall on C and H, and the energies' basis on other atoms.", "energies": "Single points on those structures, each with a search for lower electronic states, in x2c-TZVPPall (quadruple zeta from K on) with added diffuse functions, and with no counterpoise correction. Open shells are unrestricted, and so is a singlet where that lowers it. Each species has the spin that is lowest in ωB97M-V, which is the main method. ωB97M(2) is a double hybrid.", "CCSD(T)": "On restricted Hartree–Fock orbitals, in x2c-TZVPPall, plus MP2's change on going to x2c-QZVPPall with added diffuse functions. Hf to Hg instead have cc-pwCVTZ-PP and cc-pwCVQZ-PP, with core potentials. The valence is correlated, with any shells just under it, and the rest is frozen. It isn't extrapolated to a complete basis.", "thermal_terms": "An ideal gas at 1 bar, of rigid rotors with PBE0-D3(BJ)'s unscaled harmonic vibrations. The entropy of modes under about 100 cm⁻¹ is damped by Grimme's formula. Only one conformer counts, so entropies and free energies of floppy molecules are rough. All the methods share these terms, and the spin–orbit shift.", "charges_and_bond_orders": "Intrinsic charges and spin populations come from the DFT code's own form of intrinsic atomic orbitals, and bond orders are Wiberg–Mayer indices in similar orbitals.", "spin_orbit_coupling": "Only degenerate radicals' first-order lowering is counted, from their PBE0 orbitals, or for a free atom from the DFT code's built-in PBE atom."}, "check_against_measurements": "This reaction counts as unchecked, as the check had too few cases like it. On 16 measured enthalpies of reductive elimination (of H2, CH4, SiH4 or a halogen, mostly from groups 13 and 14), ωB97M-V is off by a mean of 11 kJ/mol (3.7%), and passes the marks that were set beforehand.", "check_of_the_search": "Of 139 random reactions that were searched again, with 2.5 times the effort and other random starts, 0 of 263 species and 2 of 32 saddles came out over 4 kJ/mol lower. The largest fall in a barrier was 41 kJ/mol (13%). The reaction enthalpies moved by a mean of 0.1 kJ/mol (0.04%). That leaves out 1 whose repeat hadn't ended.", "products_less_reactants": {"enthalpy_at_298_K_kJ_per_mol": {"ωB97M-V": 283.0, "PBE0-D3(BJ)": 286.8, "r²SCAN-D4": 300.5, "ωB97M(2)": 285.6, "CCSD(T)": 289.2}, "agreement": "The 5 values agree on its sign. They span 18 kJ/mol, or 6% of ωB97M-V's.", "its_parts_kJ_per_mol": {"ωB97M-V electronic energy": 284.5, "spin–orbit shift": 0.0, "PBE0-D3(BJ) zero-point energy": -4.2, "heating to 298 K": 2.7}, "PBE0-D3(BJ)_entropy_at_298_K_J_per_mol_K": 185, "ωB97M-V_Gibbs_energy_at_1_bar_kJ_per_mol": {"298 K": 228, "500 K": 189, "700 K": 151}, "D3(BJ)_dispersion's_part_of_PBE0's_value_kJ_per_mol": 12.3}, "barrier": {"path": "One step, in the reactant's spin, in which a hydrogen moves from the centre to the ligand, which leaves. No other mechanism was searched, and one may be faster.", "search": "It's the lowest found in 40 tries with the learned potential OrbMol-v2, refined in PBE0-D3(BJ). Only the potential's own saddle, which lies close by, was followed downhill to both sides.", "check_against_measurements": "This reaction counts as unchecked, as the check had too few cases like it. A check on 9 measured activation energies (of β-hydride elimination from alkyls of B, Al and Ga, and of the decay of SiH4, Si2H6 and GeH4) missed its marks, as only 5 gave a saddle in PBE0. With ωB97M-V added for such saddles, 9 of the same cases give one, and ωB97M-V is off by a mean of 10 kJ/mol (6.3%), and most on Si2H6, whose saddle lies under its products. Its changes between like molecules are 83% off, and too few are clear for a verdict.", "from_the_separate_reactants_to_the_saddle_without_tunnelling": {"enthalpy_at_298_K_kJ_per_mol": {"ωB97M-V": 324.6, "PBE0-D3(BJ)": 313.3, "r²SCAN-D4": 308.6, "ωB97M(2)": 327.8, "CCSD(T)": 328.9}, "agreement": "The 5 values agree on its sign. They span 20 kJ/mol, or 6% of ωB97M-V's.", "its_parts_kJ_per_mol": {"ωB97M-V electronic energy": 334.0, "spin–orbit shift": 0.0, "PBE0-D3(BJ) zero-point energy": -9.7, "heating to 298 K": 0.3}, "PBE0-D3(BJ)_entropy_at_298_K_J_per_mol_K": 0, "ωB97M-V_Gibbs_energy_at_1_bar_kJ_per_mol": {"298 K": 325, "500 K": 325, "700 K": 325}, "D3(BJ)_dispersion's_part_of_PBE0's_value_kJ_per_mol": 0.0}, "saddle_in_PBE0-D3(BJ)": {"imaginary_wavenumber_cm⁻¹": 1468, "breaking": [{"bond": "Si–H", "length_Å": 1.638, "order": 0.57}, {"bond": "Si–O", "length_Å": 1.901, "order": 0.61}], "forming": [{"bond": "O–H", "length_Å": 1.251, "order": 0.33}], "moving_hydrogen's_intrinsic_charge_e": 0.2, "centre's_intrinsic_charge_e": 0.91, "atoms_Å": "Si 0.000 0.000 0.000; H -0.102 -1.014 -1.283; C 0.964 1.597 0.026; H 0.414 2.374 0.560; H 1.920 1.438 0.532; H 1.152 1.944 -0.991; C -1.379 -1.108 3.331; C -0.632 -1.591 2.112; O 0.135 -0.542 1.556; H -0.685 -0.704 4.069; H -2.088 -0.323 3.061; H -1.934 -1.930 3.790; H 0.049 -2.405 2.383; H -1.334 -1.985 1.366; C 2.745 -2.282 0.266; C 1.537 -2.383 -0.632; O 1.129 -1.089 -1.074; H 3.076 -3.280 0.563; H 2.509 -1.713 1.166; H 3.568 -1.789 -0.252; H 0.706 -2.872 -0.108; H 1.760 -2.974 -1.523"}}, "rates": {"method": "Transition-state theory for this one path, with no tunnelling or recrossing. It's capped where the step or its reverse would outrun the collisions of hard spheres 5 Å across. It's the forward rate alone, in the high-pressure limit, so a small molecule at a reactor's pressure can be far slower, and a surface far faster. The rates aren't checked against measurements, and an error of 10 kJ/mol changes one 8-fold at 300 °C. The methods share their entropies, whose error can be tenfold too, and isn't in the spread.", "200 °C": {"log10_of_the_rate_per_s": {"ωB97M-V": -22.9, "PBE0-D3(BJ)": -21.6, "r²SCAN-D4": -21.1, "ωB97M(2)": -23.2, "CCSD(T)": -23.3}, "spread_across_methods_in_powers_of_ten": 2.2, "in_ωB97M-V": {"set_by": "the saddle", "ΔH_kJ_per_mol": 324, "log10_of_the_prefactor_of_exp(−ΔH/RT)_per_s": 13.0}}, "300 °C": {"log10_of_the_rate_per_s": {"ωB97M-V": -16.5, "PBE0-D3(BJ)": -15.5, "r²SCAN-D4": -15.1, "ωB97M(2)": -16.8, "CCSD(T)": -16.9}, "spread_across_methods_in_powers_of_ten": 1.8, "in_ωB97M-V": {"set_by": "the saddle", "ΔH_kJ_per_mol": 324, "log10_of_the_prefactor_of_exp(−ΔH/RT)_per_s": 13.0}}, "400 °C": {"log10_of_the_rate_per_s": {"ωB97M-V": -12.1, "PBE0-D3(BJ)": -11.2, "r²SCAN-D4": -10.8, "ωB97M(2)": -12.3, "CCSD(T)": -12.4}, "spread_across_methods_in_powers_of_ten": 1.6, "in_ωB97M-V": {"set_by": "the saddle", "ΔH_kJ_per_mol": 324, "log10_of_the_prefactor_of_exp(−ΔH/RT)_per_s": 13.1}}}, "species": [{"species": "SiHMe(OEt)2", "name": "diethoxy(methyl)silane (DEMS)", "formula": "C5H14O2Si", "spin": "singlet", "starts_relaxed": {"by the learned potential": 32, "by DFT, until clearly higher": 3}, "in_PBE0-D3(BJ)": {"bonds_to_the_centre": [{"ligand": "H", "count": 1, "distances_Å": {"Si–H": 1.483}, "bond_order": 0.88, "relaxed_force_constant_N_per_m": 283, "ligand's_intrinsic_charge_e": -0.18}, {"ligand": "Me", "count": 1, "distances_Å": {"Si–C": 1.854}, "bond_order": 0.87, "relaxed_force_constant_N_per_m": 303, "ligand's_intrinsic_charge_e": -0.3}, {"ligand": "OEt", "count": 2, "distances_Å": {"Si–O": 1.643}, "bond_order": 0.77, "relaxed_force_constant_N_per_m": 458, "ligand's_intrinsic_charge_e": -0.46}], "angles_degrees": {"C–Si–H": [113], "C–Si–O": [106, 113], "H–Si–O": [103, 110], "O–Si–O": [112]}, "centre's_charge_e": {"intrinsic": 1.4, "Bader": 3.04}, "dipole_moment_D": 1.0, "highest_filled_level_eV": -7.96, "orbital_gap_eV": 7.8, "zero_point_energy_kJ_per_mol": 493.8, "entropy_at_298_K_J_per_mol_K": 449, "strongest_harmonic_infrared_bands_[cm⁻¹,km/mol]": [[887, 146], [898, 170], [1147, 297], [1159, 141], [2222, 143]], "atoms_Å": "Si 0.000 0.000 0.000; H 0.789 1.248 0.144; C -1.074 -0.366 1.466; H -1.750 0.471 1.650; H -1.687 -1.254 1.299; H -0.472 -0.524 2.362; C -1.792 0.534 -3.500; C -0.605 0.524 -2.570; O -1.027 0.142 -1.274; H -2.551 1.233 -3.147; H -1.486 0.833 -4.505; H -2.243 -0.458 -3.557; H -0.143 1.518 -2.530; H 0.157 -0.174 -2.935; C 0.502 -3.017 -1.652; C 0.914 -2.543 -0.276; O 1.145 -1.149 -0.242; H 0.388 -4.103 -1.660; H 1.259 -2.746 -2.390; H -0.448 -2.570 -1.950; H 1.846 -3.027 0.027; H 0.153 -2.823 0.463"}}, {"species": "SiMe(OEt)", "name": "ethoxo(methyl)silicon", "formula": "C3H8OSi", "spin": "singlet", "spins_tried": ["singlet", "triplet"], "starts_relaxed": {"by the learned potential": 38, "by DFT, until clearly higher": 4}, "in_PBE0-D3(BJ)": {"bonds_to_the_centre": [{"ligand": "Me", "count": 1, "distances_Å": {"Si–C": 1.89}, "bond_order": 0.95, "relaxed_force_constant_N_per_m": 251, "ligand's_intrinsic_charge_e": -0.3}, {"ligand": "OEt", "count": 1, "distances_Å": {"Si–O": 1.654}, "bond_order": 0.97, "relaxed_force_constant_N_per_m": 440, "ligand's_intrinsic_charge_e": -0.4}], "angles_degrees": {"C–Si–O": [97]}, "centre's_charge_e": {"intrinsic": 0.7, "Bader": 1.52}, "dipole_moment_D": 0.88, "highest_filled_level_eV": -6.11, "orbital_gap_eV": 4.5, "zero_point_energy_kJ_per_mol": 279.3, "entropy_at_298_K_J_per_mol_K": 364, "strongest_harmonic_infrared_bands_[cm⁻¹,km/mol]": [[665, 61], [795, 52], [1113, 66], [1137, 181], [3133, 59]], "atoms_Å": "Si 0.000 0.000 0.000; C 1.426 0.538 1.118; H 2.073 -0.314 1.349; H 1.026 0.905 2.069; H 2.027 1.330 0.666; C -1.255 -3.455 0.396; C -1.681 -2.023 0.602; O -0.569 -1.220 0.960; H -0.552 -3.532 -0.435; H -2.121 -4.081 0.172; H -0.770 -3.844 1.293; H -2.411 -1.953 1.413; H -2.155 -1.627 -0.306"}}, {"species": "EtOH", "name": "ethanol", "formula": "C2H6O", "smiles": "CCO", "spin": "singlet"}], "run_times": ["search over shapes, conformers and spins, with the learned potential OrbMol-v2, 3 runs (9 to 22 atoms): 48 to 78 s each on 4 vCPUs (AMD EPYC).", "PBE0-D3(BJ) relaxations and vibrations, in the DFT code (22 atoms): 119 s on 8 vCPUs (AMD EPYC).", "single points in four functionals, with PBE0's charges and bond orders, in the DFT code, 2 runs (22 atoms): 76 to 95 s each on 8 vCPUs (AMD EPYC).", "PBE0-D3(BJ) relaxations and vibrations, in the DFT code, 2 runs (9 to 13 atoms): 13 to 100 s each on 4 vCPUs (AMD EPYC).", "single points in four functionals, with PBE0's charges and bond orders, in the DFT code, 2 runs (9 to 13 atoms): 28 to 116 s each on 4 vCPUs (AMD EPYC).", "CCSD(T) in a triple-zeta basis, and MP2 in a quadruple-zeta one, in the DFT code, 2 runs (22 atoms): 186 to 248 s each on 32 vCPUs (AMD EPYC).", "CCSD(T) in a triple-zeta basis, and MP2 in a quadruple-zeta one, in the DFT code (13 atoms): 32 s on 16 vCPUs (AMD EPYC).", "CCSD(T) in a triple-zeta basis, and MP2 in a quadruple-zeta one, in the DFT code (9 atoms): 7 s on 8 vCPUs (AMD EPYC).", "search for the saddle point, with the learned potential OrbMol-v2 (22 atoms): 652 s on 4 vCPUs (AMD EPYC).", "PBE0-D3(BJ) saddle search and vibrations, in the DFT code (22 atoms): 91 s on 8 vCPUs (AMD EPYC)."]}